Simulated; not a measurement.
{"formula": "Nd4S3Br6", "space_group": "C2/c", "property": "effective masses", "method": {"name": "r²SCAN+rVV10 without spin–orbit coupling or phonons, as the bare bands' conductivity masses, averaged over each edge's carriers at 300 K", "program": "Our DFT code and BoltzTraP2 26.3.1"}, "notes": ["A carrier's mass is the harmonic mean over directions.", "The distance to the next band is the least at one k-point, among the states within 0.1 eV of the edge.", "Real 4f levels, which are left out, can lie within the gap, and then take the place of a band edge.", "Coordinates of k are in the reciprocal axes of the conventional cell.", "The remaining notes are on the crystal's structure and ground state.", "Nd is calculated as trivalent, with its 4f electrons held in the core, so their moment and levels are left out. Its PAW file is pslibrary's, regenerated with an added f projector that was set by agreement with VASP.", "The gap in r²SCAN+rVV10 is usually too narrow, but the 4f levels that are left out, above all Pr's and Tb's, can really lie inside a wide gap, and make the real one narrower still."], "caution": "Some of these results are doubtful; see the notes after them.", "values": {"electron_mass_mₑ": 2.4, "electron_masses_by_direction_mₑ": {"along b": 2.0, "at 9° from the normal to the ab plane": 2.1, "at 9° from a": 3.8}, "electron_density_of_states_mass_mₑ": 3.4, "effective_density_of_conduction_states_at_300_K_per_cm3": 1.6e+20, "conduction_bottom_at": "zone-boundary point k = (0.5, 0.5, 0)", "distance_to_the_next_conduction_band_eV": 0.0, "hole_mass_mₑ": 4.9, "hole_masses_by_direction_mₑ": {"along a": 3.5, "along b": 5.1, "normal to the ab plane": 8.0}, "hole_density_of_states_mass_mₑ": 6.2, "effective_density_of_valence_states_at_300_K_per_cm3": 3.8e+20, "valence_top_at": "zone-boundary point k = (0.5, 0.5, 0)", "distance_to_the_next_valence_band_eV": 0.0}, "structure": {"cell": {"a": 29.376, "b": 6.849, "c": 7.172, "beta": 94.68}, "sites": [["Nd", "8f", 0.057, 0.1917, 0.4836], ["Nd", "8f", 0.1714, 0.1939, 0.0946], ["S", "4e", 0, 0.9452, 0.25], ["S", "8f", 0.1166, 0.0545, 0.7901], ["Br", "8f", 0.0517, 0.3908, 0.1081], ["Br", "8f", 0.156, 0.4045, 0.4469], ["Br", "8f", 0.2355, 0.0855, 0.8118]], "relaxed_in": "r²SCAN+rVV10", "starting_structure": "a measured one from the Crystallography Open Database"}, "ground_state": {"method": "r²SCAN+rVV10", "program": "our DFT code", "energy_above_hull_meV_per_atom": 1, "magnetic_order_without_4f_moments": "none"}, "notes_on_the_results": {"on_the_method": {"known_error": "We have no test on bands as narrow as its holes', whose masses depend strongly on the functional, and whose real carriers often hop as small polarons."}}, "run_times": {"this_property": ["Our DFT code, r²SCAN+rVV10 single point with band energies, 6 runs (26 atoms, 20 k-points): from 8 s (bands at 2 k-points) to 71 s (bands at 320 k-points) on 16 vCPUs (AMD EPYC), summing to 4.2 min.", "BoltzTraP2, band interpolation and Boltzmann transport (26 atoms, 10 bands, 428 irreducible k-points): 4 s on 4 vCPUs (Intel Xeon).", "Together these used 67 vCPU-minutes."]}}